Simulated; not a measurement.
{"title": "A matched pair for the selective deposition of HfO₂: HfCl₄, with Hacac as the inhibitor, on oxidised Ru and on SiO₂", "precursor": "HfCl₄ [hafnium tetrachloride]", "inhibitor": "Hacac [acetylacetone (enol)]", "co-reactant": "H₂O [water]", "series": ["Selective deposition: HfCl₄ [hafnium tetrachloride], after Hacac [acetylacetone (enol)], on two surfaces. The first is each member in turn, and the second is amorphous SiO₂ with 4.1 OH per nm²", "Selective deposition: HfCl₄ [hafnium tetrachloride], after each inhibitor, on two surfaces. The first is a disordered RuO₂ layer on Ru(0001), with 3.8 OH per nm² (a model of ruthenium's native oxide), and the second is amorphous SiO₂ with 4.1 OH per nm²"], "method": "Plane-wave PAW DFT, on periodic slabs. Learned potentials quenched any glass and proposed the poses and paths, and r²SCAN+rVV10 refined the lowest, so it gives the structures, bond lengths and charges. The other functionals' energies are single points on those structures, with hybrids only where the slab has a gap. A lower pose or path may exist, and only a few sorts of first reaction were searched. On a layer those were up to three sorts at what is left of the surface, and one attack on the inhibitor.", "known_errors": "Such calculations failed our test of whether they predict a measured selectivity. A kinetic rule, which we fixed beforehand, turned their energies into a call of growth on one surface, on the other, or with no selectivity. It was right for 22 of 50 published cases (44%), where always saying “no selectivity” is right for 25. Of the 25 selective cases it got 6 and had 3 backwards, and it called 9 of the other 25 selective. Where all the functionals agreed it was right for 19 of 38. On 24 further cases it got 11, as does that same guess. This tests the slabs, the energies and that rule together, and says nothing of any one energy's accuracy. The simpler comparisons of rates that are given here weren't tested themselves, and neither they nor the methods' agreement should be read as a forecast of whether or where a film grows. Each surface is one small, ideal patch, which is taken to stay as it is. A rate is that of the most reactive site that was found, however scarce, so a face with few such sites can seem as reactive as one with many. Steps, grain boundaries, dirt, later reactions, the precursor's decomposition in the gas and the growth of nuclei are left out, so a ratio of first steps' rates isn't a film's selectivity. This method's transition states missed our check against measurements: r²SCAN+rVV10 put 18 of 19, mostly of small molecules on silicon and metals, lower against the gas than experiments do, and was off by 0.38 eV on average (76% of their mean size, or 3.7 decades in a rate at 250 °C), and rev-vdW-DF2 by 0.30 eV (59%). A second check judged r²SCAN+rVV10's mean errors by pass marks that we fixed beforehand. Its measurements are mostly of small molecules, and its desorptions mostly of weakly bound ones, near 200 K. The 55 free-energy barriers to desorption from metals were 22% off, mostly too high, which passes, but is no better than guessing one value for all (rev-vdW-DF2 was 30% off, mostly too low, and misses). Without Au and Ag r²SCAN+rVV10's error is 32%, which would miss. The 31 on bare oxides and graphite were 18% off, which passes (rev-vdW-DF2 was 29% off, and misses). The 20 prefactors of desorption were 1.5 decades off, mostly too high, which only just passes, but is no better than guessing one value for all. The 16 free-energy barriers to a first reaction on metals were 26% off, mostly too low, which misses (rev-vdW-DF2 was 26% off, mostly too low, and misses). The 14 free-energy barriers to a layer's decomposition on metals were 51% off, mostly too high, which misses, and is no better than guessing one value for all (rev-vdW-DF2 was 50% off, and misses). The worst was four times too high, in a perfect layer that left its fragments no free site, and 3 more layers gave no value. The 10 chances that a precursor reacts at a collision were 4.2 decades off, too high in 8, which misses, and is no better than guessing one value for all (rev-vdW-DF2 was 4.0 decades off, too high in 8, and misses). About half of those references are our estimates from the dose that saturates a face, whereas the calculation is for its best site. The 12 chances that H₂ or CH₄ reacts at a collision with a metal were 1.6 decades off, too high in 12, which passes (rev-vdW-DF2 was 1.0 decades off, too high in 10, and passes). The 43 full layers' densities were 27% off, which misses. On metals the outcome was right for 42 of 43 molecules that react on heating, and 18 of 27 that leave whole, which misses. Another 5 of its slowest cases hadn't ended. No rate was checked for a precursor of Mo, Ru or Hf, on a native oxide, or for any precursor on a layer. The SiO₂ slab isn't in its lowest form. The values here count from the slab as it was prepared, unless they say otherwise.", "definitions": "Energies are electronic ones, in eV, with no zero-point term. A binding energy, a top and a reaction energy count from the surface and the molecule apart, and are negative where they lie lower. A reaction's top is its highest saddle, or what stands in for one, and its products may lie higher still. Its barrier is that top above the whole molecule's bound state, as it's given. No barrier was searched between that state and the gas or a path's start, so the desorption barrier is taken as the binding's size. A reaction's values are those of the site where its path was followed, and its product may lie lower at another. A table of the fastest reaction's rates takes each method's own fastest at each temperature. But on a layer each reaction's way in from the gas was followed too, and gives the top where it's the harder step. A layer's loss counts from the intact layer, with any co-reactant apart. It's that of one of the better-held molecules, so a weaker one may go sooner, and the last ones later. A method that has no value for it is given r²SCAN+rVV10's in the fates. Those and the uptakes are a freshly dosed layer's, before any co-reactant. A star marks what is bound to the surface, and ·H a molecule or ligand that has taken up a hydrogen.", "rates": {"about": "Rates are by transition-state theory, from each named method's energies on r²SCAN+rVV10's structures, with a value for each temperature. The spread is the range of the methods' logarithms. rev-vdW-DF2 and optB88-vdW are close kin, so their agreement shows little. Gases are ideal, with their translation, rigid rotation, symmetry number and spin. Calculated vibrations are r²SCAN+rVV10's harmonic ones, of the whole molecule and of the surface's light atoms that it engages. A small imaginary one counts as real, and any under 50 cm⁻¹ is raised to that. Vibrations from the clean face are r²SCAN+rVV10's harmonic ones for the same sort of state without the inhibitor, so they leave out any entropy that crowding takes. Estimated vibrations come from a rule of ours, which turns a gas's rigid motions into soft vibrations and is fitted to calculated ones, so their prefactors are only typical ones. On 919 calculated states, most of them outside that fit, it misses the free energy's thermal part by 12% on average (about 13-fold in a rate at 280 °C), and by far more with bulky ligands, so it's shifted to match a like calculated state where there is one. Every site is taken to cover 0.2 nm², to match the calculated one, to ignore its neighbours and to trap each molecule that strikes it while it's empty. Desorption follows from that by detailed balance. “At once” marks a constant over kT/h, about 10¹³ s⁻¹, where this theory fails and no spread is given. A reaction's rate is how fast an unreacted site is converted for good, if that were its only reaction. A product can fall back until its by-product leaves, or until a further step uses it up, which is assumed to take a second. Only the time that a site spends unreacted is counted, so a rate can exceed that step's. A layer's group that leaves as a molecule counts as lost only once it's in the gas. The rate includes the wait for a molecule, so it can't exceed the collisions, and methods that all reach that limit may still differ on the barrier. Tunnelling, other conformers and a weakly bound molecule's free gliding are left out, so the spread isn't the whole error. These are single steps on an ideal face, and not rates of growth.", "celsius": [150, 250, 350], "pressures_Pa": {"precursor": 10, "inhibitor": 100, "co-reactant": 100}}, "surfaces": {"oxidised Ru": {"is": "a disordered RuO₂ layer on Ru(0001), with 3.8 OH per nm² (a model of ruthenium's native oxide)", "note": "This is one patch of 1.6 nm², whose sites differ from each other and from other patches', and it has many forms of much the same energy. Its thickness and oxygen content were set, and not calculated. In r²SCAN+rVV10 some of its Ru have weak moments, which weren't checked against a measurement.", "work_function_eV": {"r²SCAN+rVV10": 5.54}}, "SiO₂": {"is": "amorphous SiO₂ with 4.1 OH per nm²", "note": "This is one patch of 1.5 nm² of one glass, whose sites differ from each other and from other patches'. It has strained small rings, and hollows about 5 Å deep.", "slab's_band_edges_from_the_vacuum_eV": {"r²SCAN+rVV10": {"highest_filled": -8.15, "lowest_empty": -1.93}, "HSE06-D3(BJ)": {"highest_filled": -9.09, "lowest_empty": -1.75}}}}, "precursor_on_the_clean_surfaces": {"SiO₂": {"whole_molecule": {"held_by": "2 bonds between its Hf and the face's O and 2 hydrogen bonds between its Cl and the face's H", "shortest_distances_Å": {"its Hf to the face's O": 2.32, "its Cl to the face's H": 2.36}, "its_most_stretched_bond": "Hf–Cl, by 6%", "bader_charge_of_the_bound_molecule_e": -0.04, "binding_energy_eV": {"r²SCAN+rVV10": -1.32, "rev-vdW-DF2": -1.03, "optB88-vdW": -1.28, "HSE06-D3(BJ)": -1.36, "ωB97M-V": -1.44, "spread": "0.41 eV (31%)"}, "vibrations": "calculated", "desorption": {"log10_prefactor_per_second_at_250_C": 17.4, "log10_rate_constant_per_second": {"r²SCAN+rVV10": [3.0, 5.7, 7.6], "rev-vdW-DF2": [6.4, 8.5, 9.9], "optB88-vdW": [3.5, 6.2, 8.0], "HSE06-D3(BJ)": [2.5, 5.4, 7.3], "ωB97M-V": [1.6, 4.6, 6.7], "spread": [4.8, 3.9, 3.2]}}}, "fastest_reaction_by_r²SCAN+rVV10_at_250_C": {"equation": "O–H* + HfCl₄ → O–HfCl₃* + HCl", "sort": "exchange of its Cl with the face's O–H", "lengths_at_its_top_Å": {"O–H, parting": 1.39, "H–Cl, forming": 1.43, "Hf–O, forming": 2.1}, "reaction_energy_with_the_by_product_in_the_gas_eV": {"r²SCAN+rVV10": -0.56, "rev-vdW-DF2": -0.43, "optB88-vdW": -0.59, "HSE06-D3(BJ)": -0.66, "ωB97M-V": -0.67, "spread": "0.24 eV (43%)"}, "desorption_barrier_of_the_by_product_eV": {"r²SCAN+rVV10": 0.5, "rev-vdW-DF2": 0.4, "optB88-vdW": 0.49, "HSE06-D3(BJ)": 0.43, "ωB97M-V": 0.49, "spread": "0.10 eV (20%)"}, "vibrations": "calculated", "log10_prefactor_per_second_at_250_C": 12.5}}}, "inhibitor_on_the_clean_surfaces": {"SiO₂": {"whole_molecule": {"held_by": "1 hydrogen bond between its O and the face's H", "shortest_distances_Å": {"its O to the face's H": 1.67}, "bader_charge_of_the_bound_molecule_e": 0.05, "binding_energy_eV": {"r²SCAN+rVV10": -1.15, "rev-vdW-DF2": -1.07, "optB88-vdW": -1.32, "HSE06-D3(BJ)": -1.18, "ωB97M-V": -1.15, "spread": "0.25 eV (22%)"}, "vibrations": "calculated", "desorption": {"log10_prefactor_per_second_at_250_C": 18.1, "log10_rate_constant_per_second": {"r²SCAN+rVV10": [5.5, 7.9, 9.5], "rev-vdW-DF2": [6.5, 8.7, 10.2], "optB88-vdW": [3.5, 6.3, 8.2], "HSE06-D3(BJ)": [5.1, 7.6, 9.3], "ωB97M-V": [5.5, 7.9, 9.6], "spread": [3.0, 2.4, 2.0]}}}, "fastest_reaction_by_r²SCAN+rVV10_at_250_C": {"equation": "OH* + Hacac → acac* + H₂O", "doubts": ["Some of these results are doubtful; see the notes after them."], "sort": "condensation of its O–H with the face's O–H group", "lengths_at_its_top_Å": {"O–H, parting": 1.37, "Si–O, parting": 1.82, "H–O, forming": 1.07, "Si–O, forming": 1.77}, "desorption_barrier_of_the_by_product_eV": {"r²SCAN+rVV10": 0.53, "rev-vdW-DF2": 0.36, "optB88-vdW": 0.45, "HSE06-D3(BJ)": 0.33, "ωB97M-V": 0.49, "spread": "0.20 eV (38%)"}, "vibrations": "calculated", "log10_prefactor_per_second_at_250_C": 11.8, "notes_on_the_results": {"doubts": ["A stretch of its way has no located saddle, and a higher one may lie there."]}}, "other_reactions": [{"equation": "Hacac → acac* + H*, by O–H scission, opening one of the face's Si–O bonds", "notes_on_the_results": {"doubts": ["At 250 °C its product mostly falls back."]}}]}}, "inhibitor_layers": {"oxidised Ru": {"form": "a layer of C₅H₇O₂ from Hacac, held by O–Ru bonds, in place of some of the face's OH (Hacac + OH* → C₅H₇O₂* + H₂O)", "doubts": ["Some of these results are doubtful; see the notes after them."], "molecules_in_the_cell": 4, "molecules_per_nm2": 2.5, "height_Å": 4.0, "bonds_to_the_face": {"O–Ru": {"for_each_molecule": 2.0, "mean_Å": 2.07}}, "hydrogen_bonds": {"the face's O–H to its O": {"for_each_molecule": 0.5, "mean_Å": 1.71}}, "share_of_the_face_hidden_from_above": 0.71, "widest_opening_from_above_Å": 3.9, "widest_opening_with_one_missing_Å": 6.7, "face's_protons_left_in_the_cell": {"O–H": 2}, "energy_of_adding_the_first_eV": {"r²SCAN+rVV10": -1.01, "rev-vdW-DF2": -0.79, "optB88-vdW": -0.96, "spread": "0.22 eV (22%)"}, "loss_by_heat": {"equation": "C₅H₇O₂* + H* → Hacac", "doubts": ["The step C₅H₇O₂* + H* → Hacac uses up a cell's 2 remaining acidic H, so by itself it can take at most 2 of its 4 molecules, and only thins the layer.", "Some of these results are doubtful; see the notes after them."], "reaction_energy_with_the_by_product_in_the_gas_eV": {"r²SCAN+rVV10": 2.88, "rev-vdW-DF2": 2.65, "optB88-vdW": 2.97, "spread": "0.32 eV (11%)"}, "vibrations": "calculated", "log10_rate_per_molecule_per_second": {"r²SCAN+rVV10": [-13.2, -7.1, -3.4], "rev-vdW-DF2": [-11.9, -6.9, -3.5], "optB88-vdW": [-14.3, -8.0, -4.1], "spread": [2.4, 1.1, 0.7]}, "notes_on_the_results": {"doubts": ["A stretch of its way has no located saddle, and a higher one may lie there.", "The layer is crowded, in that its weakest molecule gains 1.1 eV less than a lone one in r²SCAN+rVV10. Any one molecule's loss can relieve that, so a fast loss may only thin the layer."]}}, "notes_on_the_results": {"doubts": ["Its first molecule's energy is -1.01 eV in r²SCAN+rVV10, where the separate calculation of its reactions on the clean face gave -0.36, at another site or in another pose or cell."]}}, "SiO₂": {"doubts": ["Some of these results are doubtful; see the notes after them."], "molecules_in_the_cell": 1, "molecules_per_nm2": 0.7, "height_Å": 4.3, "bonds_to_the_face": {"O–Si": {"for_each_molecule": 2.0, "mean_Å": 1.82}}, "hydrogen_bonds": {"the face's O–H to its O": {"for_each_molecule": 1.0, "mean_Å": 1.97}}, "share_of_the_face_hidden_from_above": 0.24, "widest_opening_from_above_Å": 8.0, "face's_protons_left_in_the_cell": {"O–H": 7}, "energy_of_adding_the_first_eV": {"r²SCAN+rVV10": -1.19, "rev-vdW-DF2": -1.0, "optB88-vdW": -1.19, "HSE06-D3(BJ)": -1.16, "ωB97M-V": -1.25, "spread": "0.25 eV (21%)"}, "notes_on_the_results": {"doubts": ["By r²SCAN+rVV10 this form wouldn't be taken up in 100 s at 100 Pa and then stay for a second, between 100 and 300 °C, so the layer may not form.", "The layer that we call full hides 24% of the face, not counting the face's own groups, and has an opening 8.0 Å wide. One more molecule can be added, and only our criterion on its energy stops the layer there."]}}}, "precursor_on_a_full_layer": {"oxidised Ru": {"cell": "1.57 nm², with 180 atoms in the slab and its layer, 1×1 k-points and a cutoff of 540 eV", "not_searched": ["The products of an attack at the O that anchors the inhibitor, with a ligand going to the face's Ru didn't keep their bonds as DFT relaxed them."], "whole_molecule": {"held_by": "bonding of its Hf to the face's O, bonding of its Cl to the face's Ru and hydrogen bonding of its Cl to the face's H", "shortest_distances_Å": {"its Cl to the face's Ru": 2.4, "its Hf to the face's O": 2.11}, "height_of_its_Hf_above_the_undisturbed_layer's_highest_heavy_atom_Å": -2.9, "bader_charge_of_the_bound_molecule_e": 0.09, "binding_energy_eV": {"r²SCAN+rVV10": -1.91, "rev-vdW-DF2": -1.44, "optB88-vdW": -1.75, "spread": "0.47 eV (25%)"}, "vibrations": "estimated", "desorption": {"log10_prefactor_per_second_at_250_C": 18.7, "log10_rate_constant_per_second": {"r²SCAN+rVV10": [-3.0, 1.1, 3.9], "rev-vdW-DF2": [2.6, 5.7, 7.8], "optB88-vdW": [-1.1, 2.7, 5.3], "spread": [5.6, 4.6, 3.9]}}}, "other_reactions": [{"equation": "HfCl₄ → HfCl₃* + Cl*", "doubts": ["Some of these results are doubtful; see the notes after them."], "r²SCAN+rVV10": {"reaction_energy_eV": -1.77}, "notes_on_the_results": {"doubts": ["At 250 °C its product mostly falls back.", "Other bonds changed too, or an inhibitor was pushed up, and the energies include that."]}}]}, "SiO₂": "It wasn't calculated, since this layer isn't shown to stay at any of these temperatures, by any of the methods."}, "precursor_on_a_layer_with_one_molecule_missing": {"oxidised Ru": {"cell": "1.57 nm², with 168 atoms in the slab and its layer, 1×1 k-points and a cutoff of 540 eV", "not_searched": ["The products of scission of its Hf–Cl bond didn't keep their bonds as DFT relaxed them.", "The products of an attack at the O that anchors the inhibitor, with a ligand going to the face's Ru didn't keep their bonds as DFT relaxed them."], "whole_molecule": {"held_by": "bonding of its Hf to the face's O, bonding of its Cl to the face's Ru and hydrogen bonding of its Cl to the face's H", "shortest_distances_Å": {"its Cl to the face's Ru": 2.4, "its Hf to the face's O": 2.1}, "height_of_its_Hf_above_the_undisturbed_layer's_highest_heavy_atom_Å": -2.6, "bader_charge_of_the_bound_molecule_e": 0.06, "binding_energy_eV": {"r²SCAN+rVV10": -2.19, "rev-vdW-DF2": -1.67, "optB88-vdW": -1.95, "spread": "0.52 eV (24%)"}, "vibrations": "estimated", "desorption": {"log10_prefactor_per_second_at_250_C": 18.7, "log10_rate_constant_per_second": {"r²SCAN+rVV10": [-6.3, -1.5, 1.7], "rev-vdW-DF2": [-0.1, 3.5, 5.9], "optB88-vdW": [-3.5, 0.8, 3.6], "spread": [6.2, 5.0, 4.2]}}}, "fastest_reaction_by_r²SCAN+rVV10_at_250_C": {"equation": "O–H* + HfCl₄ → O–HfCl₃* + HCl", "doubts": ["Some of these results are doubtful; see the notes after them."], "sort": "exchange of its Cl with the face's O–H", "lengths_at_its_top_Å": {"O–H, parting": 2.14, "H–Cl, forming": 1.3, "Hf–O, forming": 2.05}, "reaction_energy_with_the_by_product_in_the_gas_eV": {"r²SCAN+rVV10": -1.6, "rev-vdW-DF2": -1.41, "optB88-vdW": -1.6, "spread": "0.19 eV (12%)"}, "vibrations": "estimated", "log10_prefactor_per_second_at_250_C": 13.1, "notes_on_the_results": {"doubts": ["Its saddle wasn't followed down to the reactants and the products.", "In the learned potential its products didn't keep the equation's bonds while they lay together on the surface, so only their energy apart is given."]}}}, "SiO₂": "It wasn't calculated, since this layer isn't shown to stay at any of these temperatures, by any of the methods."}, "run_times": {"about": "Measured hours of all the calculations that this pair draws on, most of which other records share. A card is a GPU.", "programs": ["dft", "dft", "PET-MAD-S 1.6.0", "PET-OMat-S 1.0.0", "dft-python", "dft-python", "simple-dftd3 1.7"], "r²SCAN+rVV10": {"core_hours": 3687.26, "card_hours": 5.72}, "rev-vdW-DF2": {"core_hours": 246.49}, "optB88-vdW": {"core_hours": 259.46}, "HSE06-D3(BJ)": {"core_hours": 0.23, "card_hours": 0.08}, "ωB97M-V": {"core_hours": 0.59, "card_hours": 0.17}, "searches, and other runs": {"core_hours": 1833.95, "card_hours": 0.21}}}